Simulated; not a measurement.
{"material": "amorphous In₆₆Ga₂₂Si₁₂ oxide", "family": "amorphous oxide semiconductors", "design": {"base": "In", "second": "Si", "second_percent": 12, "third": "Ga", "third_percent": 22, "fourth": null, "fourth_percent": 0}, "nominal_atomic_percent": {"Ga": 8.59, "In": 25.78, "O": 60.94, "Si": 4.69}, "method": "One cell of this glass, which learned potentials quenched from the melt and DFT then relaxed. One cell's values scatter about the glass's. Springs kept the hot anions from pairing. So fast a quench leaves more disorder than a real glass has, and the composition may really crystallise or unmix. VASP then calculated the cells in r²SCAN+rVV10 at one k-point, without spin. A cell counts as relaxed if no force is over 0.15 eV/Å. A learned potential proposes how the ions follow a strain or a field, and directions in which it slides are pinned. That can leave one cell's modulus a fifth too high. The moduli are Voigt's averages, an upper bound. Neighbours are counted within 1.32 times the cation's usual distance to its three nearest anions, and their means are over the cations. The mean bond length averages each kind of bond's median. The formation energy is from the elements' crystals and molecules, whose runs had their own cutoff and k-meshes, with no correction. The electrons' responses are plain r²SCAN's. ε∞ is from our DFT code, by perturbation theory on a 3×3×3 mesh, with the cells as VASP had relaxed them. The ions' part of κ is VASP's, with Born charges from a finite field at one k-point. The spectrum is VASP's, of independent electrons on a 3×3×3 mesh, with the empty bands raised by HSE06's shift. Tauc's line is fitted where α is 30,000 to 200,000 per cm, and no gap is given where it ends well below the cells' lowest transitions. The index is at 633 nm, from our DFT code's ε∞, with that spectrum's dispersion.", "check_against_measurements": {"summary": "Against measurements on dense films and bulk glasses of oxides and oxynitrides, this method's mean error, and its root-mean-square error in a change, were: density 1% low and 5% (45 cases); Young's modulus 18% low and 21% (29 cases); index 1% high and 3% (34 cases); dielectric constant κ 3% low and 37% (76 cases); Tauc gap 13% low and 23% (31 cases, and 1 with no value). Over amorphous materials of all sorts, they were 1% high and 2% for 50 bond lengths, and 1% high and 13% for 53 coordination numbers. No formation energy or thermal conductivity was compared. Those cases had ε∞ from VASP's finite field at one k-point, so the index and κ with our DFT code's ε∞ haven't been compared with measurements.", "properties": {"density": {"bar": "met", "least_change_taken_as_resolved": "12%"}, "Young's modulus": {"bar": "missed, with an error in a change of 21% (23% among films), against a bar of 11% and 64% for predicting no change", "least_change_taken_as_resolved": "26%"}, "refractive index": {"bar": "missed, with an error in a change of 4.1% among films, against a bar of 3.5% and 19% for predicting no change", "least_change_taken_as_resolved": "7%"}, "dielectric constant κ": {"bar": "missed, with an error in a change of 37% (45% among films), against a bar of 15% and 90% for predicting no change", "least_change_taken_as_resolved": "57%"}, "mean bond length": {"bar": "missed, with an error in a change of 2.7% among films, against a bar of 2% and 22% for predicting no change", "least_change_taken_as_resolved": "4%"}, "mean coordination number": {"bar": "missed, with an error in a change of 13% (15% among films), against a bar of 10% and 69% for predicting no change", "least_change_taken_as_resolved": "17%"}}}, "atoms_in_the_cell": {"Ga": 8, "In": 26, "O": 61, "Si": 5}, "density_g_per_cm3": 5.898, "youngs_modulus_gpa": 93.452, "mean_coordination": 5.026, "mean_bond_length_angstrom": 2.047, "formation_energy_ev_per_atom": -1.988, "static_dielectric_constant": 13.801, "refractive_index": 2.022, "bulk_modulus_gpa": 98.418, "shear_modulus_gpa": 34.825, "electronic_dielectric_constant": 3.91, "hse06_gap_between_levels_at_gamma_ev": 2.459, "failures": [], "structure_from_the_learned_potential": {"cubic_cell_side_angstrom": 10.966, "positions_angstrom": {"Ga": [[5.343, 0.412, 8.071], [10.706, 3.208, 4.29], [10.929, 3.205, 9.117], [8.973, 7.042, 2.174], [7.761, 5.203, 0.131], [10.741, 4.18, 1.241], [2.073, 8.25, 5.206], [3.308, 9.055, 8.893]], "In": [[6.215, 8.672, 10.749], [7.653, 6.829, 8.334], [3.688, 0.231, 5.544], [1.196, 6.232, 9.318], [9.193, 8.386, 5.381], [7.186, 0.038, 5.244], [6.136, 3.232, 5.405], [10.712, 0.993, 6.258], [5.382, 8.509, 6.377], [8.456, 10.343, 8.32], [7.86, 2.679, 2.822], [1.896, 0.896, 8.626], [8.412, 1.799, 10.733], [3.803, 5.775, 4.714], [9.544, 4.815, 6.67], [4.287, 9.198, 2.964], [9.292, 10.442, 2.343], [4.712, 6.049, 9.503], [5.119, 3.966, 1.731], [3.557, 3.448, 7.956], [1.544, 1.006, 2.685], [2.588, 3.333, 0.193], [9.836, 8.89, 10.516], [1.783, 9.315, 0.81], [2.467, 6.03, 1.609], [4.493, 0.328, 0.317]], "O": [[1.805, 8.117, 8.219], [7.945, 8.525, 9.488], [1.668, 6.65, 4.397], [10.292, 9.024, 8.436], [7.548, 6.301, 3.018], [7.489, 3.993, 6.915], [3.576, 4.847, 2.902], [7.382, 2.199, 8.96], [5.762, 10.634, 9.76], [0.533, 5.537, 2.432], [8.742, 8.64, 1.298], [7.133, 3.646, 0.863], [5.929, 5.388, 4.978], [1.172, 2.738, 1.551], [4.043, 9.968, 7.441], [1.83, 2.91, 9.294], [0.641, 7.827, 10.757], [5.108, 7.319, 3.556], [3.042, 10.766, 1.8], [10.092, 2.95, 6.018], [3.146, 1.711, 4.09], [9.331, 5.767, 0.869], [10.794, 1.525, 8.355], [6.69, 10.197, 7.209], [2.794, 7.982, 1.984], [1.491, 3.752, 4.571], [7.088, 7.75, 5.28], [0.369, 8.381, 6.032], [7.778, 1.927, 4.799], [0.059, 1.255, 4.159], [9.099, 6.843, 6.905], [9.962, 3.216, 10.697], [2.271, 1.914, 6.501], [10.831, 4.883, 8.348], [2.591, 9.781, 4.395], [3.59, 7.473, 5.929], [5.373, 1.415, 6.375], [5.305, 10.036, 4.741], [1.219, 5.025, 0.091], [9.75, 3.457, 2.716], [8.109, 1.005, 1.643], [2.968, 5.402, 8.517], [10.175, 7.49, 3.583], [8.395, 9.77, 4.009], [1.226, 10.493, 7.161], [7.96, 4.863, 9.22], [3.96, 5.044, 0.287], [5.922, 3.065, 3.347], [3.828, 3.828, 5.794], [5.711, 7.142, 7.93], [9.201, 10.489, 6.38], [3.96, 1.522, 8.744], [10.286, 5.209, 4.765], [4.166, 8.037, 10.11], [5.556, 9.761, 1.392], [2.546, 10.371, 10.014], [6.503, 6.52, 10.714], [5.477, 4.123, 8.643], [9.115, 10.886, 10.165], [0.239, 10.5, 1.606], [4.271, 2.298, 0.749]], "Si": [[6.491, 6.697, 4.163], [0.208, 6.184, 3.865], [2.626, 2.83, 5.16], [0.622, 9.023, 7.516], [7.039, 3.7, 8.456]]}}, "structure_relaxed_by_dft": {"cubic_cell_side_angstrom": 10.947, "positions_angstrom": {"Ga": [[5.365, 0.443, 8.079], [10.666, 3.19, 4.278], [10.889, 3.176, 9.098], [8.946, 7.015, 2.167], [7.758, 5.175, 0.116], [10.718, 4.155, 1.23], [2.059, 8.259, 5.172], [3.323, 9.037, 8.876]], "In": [[6.26, 8.67, 10.755], [7.642, 6.813, 8.306], [3.683, 0.239, 5.551], [1.199, 6.207, 9.287], [9.185, 8.374, 5.372], [7.199, 0.036, 5.227], [6.104, 3.239, 5.399], [10.705, 0.979, 6.25], [5.382, 8.515, 6.366], [8.464, 10.353, 8.316], [7.819, 2.673, 2.82], [1.9, 0.888, 8.62], [8.35, 1.782, 10.722], [3.779, 5.781, 4.712], [9.527, 4.805, 6.658], [4.286, 9.195, 2.959], [9.259, 10.415, 2.309], [4.709, 6.049, 9.486], [5.108, 3.989, 1.727], [3.544, 3.44, 7.942], [1.545, 0.979, 2.691], [2.582, 3.316, 0.193], [9.824, 8.847, 10.502], [1.792, 9.301, 0.794], [2.448, 6.03, 1.593], [4.51, 0.344, 0.324]], "O": [[1.82, 8.089, 8.204], [7.947, 8.509, 9.451], [1.652, 6.635, 4.399], [10.305, 9.04, 8.442], [7.528, 6.249, 3.02], [7.474, 3.983, 6.884], [3.564, 4.859, 2.896], [7.35, 2.168, 8.914], [5.805, 10.64, 9.766], [0.533, 5.512, 2.427], [8.671, 8.608, 1.276], [7.112, 3.617, 0.847], [5.904, 5.388, 4.991], [1.162, 2.703, 1.547], [4.057, 9.977, 7.435], [1.811, 2.897, 9.277], [0.657, 7.795, 10.739], [5.102, 7.317, 3.55], [3.048, 10.753, 1.785], [10.088, 2.937, 6.032], [3.138, 1.709, 4.093], [9.329, 5.746, 0.858], [10.753, 1.477, 8.352], [6.696, 10.204, 7.196], [2.779, 7.978, 2.001], [1.469, 3.753, 4.553], [7.086, 7.74, 5.273], [0.364, 8.377, 6.021], [7.759, 1.935, 4.797], [0.063, 1.231, 4.157], [9.103, 6.837, 6.894], [9.912, 3.19, 10.677], [2.258, 1.932, 6.503], [10.814, 4.863, 8.326], [2.57, 9.805, 4.371], [3.582, 7.499, 5.91], [5.335, 1.457, 6.392], [5.301, 10.04, 4.73], [1.207, 4.996, 0.079], [9.713, 3.433, 2.702], [8.055, 0.993, 1.653], [2.967, 5.393, 8.49], [10.156, 7.481, 3.566], [8.388, 9.749, 3.99], [1.264, 10.469, 7.137], [7.959, 4.834, 9.189], [3.948, 5.049, 0.278], [5.884, 3.077, 3.346], [3.804, 3.841, 5.78], [5.698, 7.119, 7.893], [9.197, 10.459, 6.368], [3.957, 1.527, 8.767], [10.229, 5.195, 4.741], [4.2, 8.039, 10.101], [5.566, 9.748, 1.402], [2.55, 10.35, 9.997], [6.504, 6.506, 10.696], [5.466, 4.117, 8.627], [9.089, 10.854, 10.19], [0.241, 10.452, 1.614], [4.278, 2.31, 0.756]], "Si": [[6.478, 6.682, 4.163], [0.197, 6.164, 3.855], [2.61, 2.838, 5.149], [0.643, 9.005, 7.506], [7.022, 3.683, 8.422]]}}, "run_times": ["r²SCAN response to a field in our DFT code, 4 runs (97 to 100 atoms): 26 to 33 s each on one H100."]}